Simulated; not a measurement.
{"formula": "Y3TaO7", "space_group": "C222_1", "property": "lattice thermal conductivity", "of": {"temperature_K": 600}, "method": {"name": "the phonons' Boltzmann equation with three-phonon, four-phonon and isotope scattering, and wave-like tunnelling between branches, on forces from r²SCAN", "program": "The DFT code, phono3py 4.13 and FourPhonon 1.3, with our own scripts for the force constants", "known_error": "In our tests near 300 K, some in PBEsol, crystals that were too anharmonic for this method or had imaginary modes came out at 0.3 to 4 times the measured value."}, "notes": ["Wavevectors q are in the reciprocal axes of the conventional cell.", "The values leave out spin–orbit coupling.", "The remaining notes are on the crystal's structure and ground state.", "In a wide-gap oxide of Ti, V, Nb, Ta, Mo or W, the gap in r²SCAN is typically 0 to 15% below the measured edge of absorption, by our tests."], "caution": "Some of these results are doubtful; see the notes after them.", "structure": {"cell": {"a": 7.506, "b": 10.491, "c": 7.431}, "sites": [["Y", "4a", -0.0327, 0, 0], ["Y", "8c", 0.2328, 0.2675, 0.2579], ["Ta", "4a", 0.4982, 0, 0], ["O", "4b", 0, 0.1396, 0.25], ["O", "4b", 0, 0.4331, 0.25], ["O", "4b", 0, 0.8711, 0.25], ["O", "8c", 0.1803, 0.3717, 0.5423], ["O", "8c", 0.2046, 0.3772, 0.9755]], "relaxed_in": "r²SCAN", "starting_structure": "a measured one from the Crystallography Open Database"}, "values": {"conductivity_W_per_m_K": null}, "ground_state": {"method": "r²SCAN", "program": "dft", "energy_above_hull_meV_per_atom": 0, "magnetic_order": "none"}, "notes_on_the_results": {"notes": ["The conductivity isn't settled, since at 600 K the calculated widths of its phonons are on average 9.8% of their frequencies, and we trust this perturbation theory only up to 8%. The fitted force constants give no imaginary phonon.", "The solution itself came to 1.71 W/(m K), as a mean over directions. That and the figures below may be far off, and count as no values. In our tests, crystals that were too anharmonic mostly came out at 0.4 to 0.9 times their measured conductivities, but CuI at 4 times. The force constants were fitted to the forces in 70 randomly displaced supercells, with Born charges found by perturbation theory with r²SCAN.", "By direction, the solution came to 1.58 W/(m K) along a, 1.52 along b and 2.04 along c.", "The heat capacity is 2.91 MJ/(m³ K). In displacements as large as classical thermal motion's, the cubic forces are 20% of the harmonic ones. The strongest bonds set that figure, which says little of a loosely held atom. Over all the modes, most of which carry little heat, the phonons' widths are on average 9.8% of their frequencies. Four-phonon collisions make 24% of the scattering of those that carry the heat.", "Half of the heat is carried by phonons below 60 cm⁻¹, and nine tenths below 337, in a spectrum that reaches 891 and whose widest gap runs from 739 to 789. Half is carried by free paths of over 8.7 nm, in modes that hold 0.32% of the heat capacity. Half is carried by phonons that are faster than 3.0 km/s, and half by those that live longer than 2.4 ps. These medians follow whichever modes still carry the heat, so more scattering can raise them.", "By frequency, in steps of 100 cm⁻¹ from zero, the shares of the heat are 70, 14, 5, 3, 2 and 2%, with 5% above 600. By branch, counted from the lowest at each wavevector, the first 6 carry 21, 33, 12, 2, 2 and 1%, and the other 60 together 28%.", "These are the 8 modes with the largest shares of the heat on this mesh of 250 wavevectors, each with its number of equivalent wavevectors, its frequency, speed and lifetime, and their joint share: branch 2 at q = (1/5, 0, 0), ×2, 34 cm⁻¹, 3.4 km/s, 20 ps, 6.7%; branch 1 at q = (0, 0, 1/5), ×2, 33 cm⁻¹, 3.6 km/s, 17 ps, 6.3%; branch 3 at q = (0, 0, 1/5), ×2, 63 cm⁻¹, 6.7 km/s, 4.1 ps, 5.3%; branch 2 at q = (0, 1/5, 1/5), ×4, 42 cm⁻¹, 3.4 km/s, 9.6 ps, 5.1%; branch 2 at q = (0, 0, 1/5), ×2, 36 cm⁻¹, 3.9 km/s, 9.2 ps, 4.0%; branch 2 at q = (1/5, 1/5, 0), ×4, 40 cm⁻¹, 3.1 km/s, 9.1 ps, 4.0%; branch 2 at q = (0, 1/5, 0), ×2, 25 cm⁻¹, 3.6 km/s, 14 ps, 3.2%; branch 1 at q = (1/5, 1/5, 0), ×4, 35 cm⁻¹, 2.8 km/s, 6.9 ps, 2.3%. The modes nearest Γ also stand for the longer waves that the mesh misses, so their shares, and those of the lowest frequencies, depend on the mesh. The four-phonon rates are sampled at random, so the lifetime and share of a mode that is scattered mostly that way can be far off.", "It would be 24% higher without four-phonon scattering, the same with one isotope of each element, and the same by relaxation times. Tunnelling between modes gives 52% of it, or 0.89 W/(m K), which is left out of the shares of the heat above. Tunnelling isn't calculated again for any figure in grains, with one isotope or without four-phonon scattering. Our own correction for the longest sound waves, which phono3py's mesh samples poorly, gives 9% of the conductivity. In grains of 100 nm, whose walls scatter every phonon, it is 1.57 W/(m K), or 92% as much.", "At 600 K its phonons are strongly damped. Heat then also shifts their frequencies, which is left out, and can change the value by a third or more.", "A separate calculation of its harmonic spectrum, by frozen waves, found no imaginary mode at its own wavevectors."]}, "run_times": {"this_property": ["Drawing of randomly displaced supercells: 2 s on 4 vCPUs (AMD EPYC).", "r²SCAN single point, 64 runs: from 9 s (66 atoms, 2×2×2 k-mesh) to 66 s (110 atoms, 2×2×2 k-mesh) on 16 vCPUs, summing to 26 min.", "r²SCAN single point, 10 runs (66 atoms, 4 k-points): 15 to 31 s each on 4 vCPUs (AMD EPYC), summing to 4.3 min.", "r²SCAN DFPT permittivity and Born charges with their ground state (22 atoms, 36 k-points, 144-point k-mesh for the field's response in a reduced basis): 69 s on 16 vCPUs (AMD EPYC).", "phono3py and FourPhonon, phonon Boltzmann transport with three-phonon scattering and randomly sampled four-phonon processes, after a fit of force constants to given forces (22 atoms, 250 three-phonon q-points): 6.6 min on 16 vCPUs (AMD EPYC).", "Together these used 9.3 vCPU-hours."]}}